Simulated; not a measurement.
{"formula": "Ba2Zn2Sn", "space_group": "Cmmm", "property": "electric field gradients and quadrupole couplings", "method": {"name": "r²SCAN", "program": "dft", "known_error": "In our tests on 74 crystals, 83 quadrupole couplings of various elements lay typically 10% from the measured ones, and within 25% four times in five, though small ones can be far off."}, "notes": ["The gradients are for atoms at rest. Vzz is the tensor's principal value of largest size. A coupling is the size of eQVzz/h, for the isotope's tabulated quadrupole moment Q (Stone, IAEA, INDC(NDS)-0833, 2021).", "Spin–orbit coupling is left out, which can move the gradients at and beside Sn. In our tests it moved some heavy elements' by next to nothing, and Bi's in Bi₂Se₃ by over half."], "caution": "Some of these results are doubtful; see the notes after them.", "structure": {"cell": {"a": 4.861, "b": 15.046, "c": 4.261}, "sites": [["Ba", "4i", 0, 0.1171, 0], ["Zn", "4j", 0, 0.294, 0.5], ["Sn", "2c", 0.5, 0, 0.5]], "relaxed_in": "r²SCAN", "starting_structure": "a calculated one from the Alexandria database"}, "values": {"sites": {"Ba": {"Vzz_1e21_V_per_m2": 8.01, "asymmetry": 0.29, "isotope": "137Ba", "quadrupole_coupling_size_MHz": 45.7, "highest_NQR_line_MHz": 23.2}, "Zn": {"Vzz_1e21_V_per_m2": 5.74, "asymmetry": 0.64, "Vzz_axis": "along c", "isotope": "67Zn", "quadrupole_coupling_size_MHz": 16.9, "highest_NQR_line_MHz": 4.76}, "Sn": {"Vzz_1e21_V_per_m2": -18.8, "asymmetry": 0.35}}}, "ground_state": {"method": "r²SCAN", "program": "dft", "energy_above_hull_meV_per_atom": 148, "magnetic_order": "none"}, "notes_on_the_results": {"notes": ["At Ba and Sn, a coarser mesh of k-points may change the gradient by up to a quarter, or by 0.04 × 10²¹ V/m² where it is small."]}, "run_times": {"this_property": ["r²SCAN single point with electric field gradients (5 atoms, 2,496 k-points): 15 s on 16 vCPUs (AMD EPYC).", "r²SCAN single point with electric field gradients (5 atoms, 1,188 k-points): 21 s on 4 vCPUs (AMD EPYC).", "Together these used 5.4 vCPU-minutes."]}}